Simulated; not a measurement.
{"material": "amorphous Ge₃₅Sb₃₅Se₃₀", "family": "selector and phase-change alloys", "design": {"base": "Se", "second": "Ge", "second_percent": 35, "third": "Sb", "third_percent": 35, "fourth": null, "fourth_percent": 0}, "nominal_atomic_percent": {"Ge": 35.0, "Sb": 35.0, "Se": 30.0}, "method": "One cell of this glass, which learned potentials quenched from the melt and DFT then relaxed. One cell's values scatter about the glass's. The melts were cooled under a load, which was chosen to bring six trial glasses near their measured densities. So fast a quench leaves more disorder than a real glass has, and the composition may really crystallise or unmix. The cells were relaxed in r²SCAN+rVV10 at one k-point, without spin, first by VASP and then more tightly by our DFT code, which moved this cell's atoms by up to 0.03 Å. The density, the neighbours, the spectrum and HSE06's levels are our DFT code's, of the cells as it left them. The moduli, the formation energy and any dielectric constant are VASP's, of the cells as VASP had left them. A cell counts as relaxed if no force is over 0.15 eV/Å. A learned potential proposes how the ions follow a strain or a field, and directions in which it slides are pinned. That can leave one cell's modulus a fifth too high. The moduli are Voigt's averages, an upper bound. Neighbours are counted within 0.4 Å of the sum of their covalent radii but not across four-membered rings, and their means are over the atoms. The mean bond length averages each kind of bond's median. The formation energy is from the elements' crystals and molecules, whose runs had their own cutoff and k-meshes, with no correction. The electrons' responses are plain r²SCAN's. The spectrum is our DFT code's, of independent electrons on a 2×2×2 mesh, with the empty bands raised by HSE06's shift. Tauc's line is fitted where α is 100,000 to 400,000 per cm. The index is at 1550 nm, from that spectrum alone. The index leaves out the defects' absorption, below the Tauc gap or under 0.25 eV in r²SCAN. A nearly gapless cell's index can be a fifth from the others'. In plain r²SCAN this cell's gap is 0.25 eV at Γ, but 0.14 eV on the spectrum's mesh, so a gap at Γ overstates its band gap.", "check_against_measurements": {"summary": "Against measurements on chalcogenide films and glasses, this method's mean error, and its root-mean-square error in a change, were: density 3% low and 4% (32 cases, and 1 with no value); Young's modulus 14% low and 20% (32 cases); index 7% high and 11% (18 cases); dielectric constant κ 4% high and 24% (8 cases, and 2 with no value); Tauc gap 22% low and 29% (27 cases). Over amorphous materials of all sorts, they were 1% high and 2% for 50 bond lengths, and 1% high and 13% for 53 coordination numbers. Between like materials the Tauc gap did no better than predicting no change. There were too few cases to judge dielectric constant κ. No formation energy or thermal conductivity was compared. The check didn't have our DFT code's relaxation, spectra and levels, so the errors with those are untested.", "properties": {"density": {"bar": "met", "least_change_taken_as_resolved": "10%"}, "Young's modulus": {"bar": "missed, with an error in a change of 20%, against a bar of 13% and 44% for predicting no change", "least_change_taken_as_resolved": "22%"}, "refractive index": {"bar": "missed, with an error in a change of 11%, against a bar of 3.5% and 22% for predicting no change", "least_change_taken_as_resolved": "13%"}, "mean bond length": {"bar": "missed, with an error in a change of 2.7% among films, against a bar of 2% and 22% for predicting no change", "least_change_taken_as_resolved": "4%"}, "mean coordination number": {"bar": "missed, with an error in a change of 13% (15% among films), against a bar of 10% and 69% for predicting no change", "least_change_taken_as_resolved": "17%"}}, "failed": {"Tauc gap, between like materials": "an error in a change of 29%, against a bar of 9% and 24% for predicting no change"}}, "atoms_in_the_cell": {"Ge": 34, "Sb": 34, "Se": 29}, "density_g_per_cm3": 5.404, "youngs_modulus_gpa": null, "mean_coordination": 3.155, "mean_bond_length_angstrom": 2.61, "formation_energy_ev_per_atom": -0.016, "refractive_index": 4.433, "tauc_gap_ev": 0.456, "bulk_modulus_gpa": null, "shear_modulus_gpa": null, "hse06_gap_between_levels_at_gamma_ev": 0.398, "failures": ["It gave no response to a field. As VASP had left it, its gap in r²SCAN is under 0.25 eV, which is too narrow for a finite field."], "structure_from_the_learned_potential": {"cubic_cell_side_angstrom": 14.007, "positions_angstrom": {"Ge": [[6.167, 6.864, 10.912], [11.915, 5.578, 8.176], [8.312, 13.285, 13.194], [8.576, 0.116, 6.206], [5.481, 8.382, 7.086], [8.443, 6.494, 4.403], [4.883, 0.776, 0.92], [9.643, 10.939, 7.4], [9.116, 10.694, 1.648], [13.328, 13.957, 10.695], [11.431, 7.99, 8.696], [3.17, 6.747, 4.332], [0.275, 7.443, 1.472], [13.521, 10.962, 8.426], [3.421, 4.41, 1.333], [3.115, 2.079, 2.119], [8.342, 10.131, 10.637], [5.594, 5.325, 2.133], [11.73, 6.225, 3.447], [8.886, 3.576, 6.956], [11.296, 11.848, 9.088], [10.798, 13.425, 13.661], [1.771, 5.785, 2.555], [8.119, 7.937, 11.909], [8.237, 1.897, 2.741], [3.095, 12.637, 3.338], [10.771, 6.773, 0.108], [7.216, 5.414, 0.311], [0.936, 13.926, 8.814], [5.827, 4.847, 12.288], [5.816, 1.222, 11.048], [4.556, 8.663, 10.461], [6.955, 8.423, 4.949], [3.058, 9.104, 7.131]], "Sb": [[12.562, 8.762, 3.016], [13.835, 4.513, 3.902], [13.3, 0.42, 2.856], [3.091, 12.92, 9.962], [11.196, 9.363, 0.551], [3.583, 5.203, 8.784], [0.442, 5.926, 6.322], [2.302, 7.845, 9.302], [6.912, 4.787, 5.704], [0.539, 2.239, 11.428], [11.03, 2.828, 5.544], [3.036, 4.668, 6.04], [0.623, 12.547, 6.542], [3.661, 8.084, 13.859], [10.849, 2.561, 2.293], [3.239, 4.155, 12.643], [12.088, 2.843, 8.511], [0.848, 1.561, 0.729], [12.397, 8.32, 11.168], [3.371, 11.766, 7.153], [0.647, 10.11, 10.702], [1.592, 12.901, 13.929], [7.811, 10.832, 4.098], [6.228, 6.116, 8.398], [6.051, 3.153, 3.581], [3.296, 1.043, 4.606], [12.178, 3.817, 11.374], [0.977, 2.56, 8.542], [0.529, 1.537, 5.155], [9.584, 5.299, 2.005], [0.666, 11.885, 2.464], [1.403, 8.461, 5.178], [13.182, 12.108, 12.621], [5.158, 7.861, 3.054]], "Se": [[7.868, 1.627, 7.861], [10.199, 10.54, 5.121], [9.071, 8.775, 8.426], [10.73, 10.699, 11.152], [13.481, 5.828, 10.236], [1.421, 9.271, 0.445], [7.617, 12.186, 7.27], [2.265, 6.55, 12.292], [13.018, 5.891, 0.061], [12.645, 9.198, 7.059], [10.592, 6.34, 5.571], [7.284, 1.263, 0.502], [4.795, 12.533, 1.602], [10.474, 12.706, 1.946], [4.076, 1.04, 12.687], [5.81, 10.021, 8.884], [4.495, 0.975, 9.11], [9.442, 4.935, 8.828], [7.297, 13.374, 11.024], [10.953, 1.816, 13.727], [7.025, 3.252, 10.951], [7.53, 11.16, 13.881], [9.849, 6.228, 11.947], [10.908, 0.214, 5.808], [7.494, 0.025, 4.084], [4.221, 10.103, 12.311], [11.084, 0.13, 9.773], [3.991, 10.78, 4.464], [7.305, 7.844, 0.163]]}}, "structure_relaxed_by_dft": {"cubic_cell_side_angstrom": 13.984, "positions_angstrom": {"Ge": [[6.182, 6.809, 10.895], [11.853, 5.458, 8.267], [8.191, 13.3, 13.177], [8.549, 0.148, 6.202], [5.501, 8.335, 7.026], [8.531, 6.57, 4.249], [4.897, 0.774, 0.981], [9.601, 10.927, 7.356], [9.095, 10.733, 1.64], [13.342, 13.826, 10.786], [11.409, 7.922, 8.674], [3.156, 6.84, 4.269], [0.296, 7.458, 1.447], [13.448, 11.027, 8.375], [3.37, 4.447, 1.277], [3.177, 2.113, 2.186], [8.331, 10.105, 10.606], [5.524, 5.41, 2.069], [11.751, 6.161, 3.445], [8.911, 3.589, 6.929], [11.223, 11.899, 9.03], [10.695, 13.438, 13.425], [1.736, 5.776, 2.536], [8.15, 7.902, 11.862], [8.118, 1.992, 2.767], [3.142, 12.588, 3.42], [10.804, 6.782, 0.083], [7.234, 5.393, 0.331], [0.887, 13.786, 8.823], [5.868, 4.798, 12.28], [5.728, 1.228, 11.034], [4.571, 8.625, 10.484], [6.974, 8.427, 4.854], [3.073, 9.061, 7.111]], "Sb": [[12.549, 8.698, 3.037], [13.807, 4.454, 3.891], [13.395, 0.448, 2.903], [3.049, 12.873, 10.03], [11.175, 9.381, 0.599], [3.548, 5.165, 8.728], [0.417, 5.966, 6.273], [2.347, 7.752, 9.269], [6.993, 4.861, 5.61], [0.605, 2.168, 11.423], [11.039, 2.858, 5.497], [3.022, 4.756, 5.94], [0.814, 12.319, 6.397], [3.673, 8.136, 13.809], [10.736, 2.504, 2.2], [3.265, 4.164, 12.549], [12.006, 2.614, 8.486], [0.913, 1.493, 0.739], [12.416, 8.375, 11.133], [3.529, 11.724, 7.285], [0.654, 10.193, 10.659], [1.702, 12.774, 13.961], [7.786, 10.864, 4.05], [6.186, 6.072, 8.363], [5.942, 3.269, 3.588], [3.322, 1.058, 4.675], [12.181, 3.707, 11.367], [0.898, 2.445, 8.486], [0.572, 1.216, 5.412], [9.659, 5.248, 1.923], [0.688, 11.879, 2.558], [1.379, 8.554, 5.147], [13.287, 11.932, 12.658], [5.135, 7.928, 2.951]], "Se": [[7.857, 1.663, 7.852], [10.189, 10.563, 5.085], [9.056, 8.774, 8.413], [10.742, 10.68, 11.102], [13.455, 5.741, 10.173], [1.428, 9.316, 0.44], [7.58, 12.183, 7.257], [2.269, 6.586, 12.258], [13.052, 5.903, 0.006], [12.63, 9.179, 7.062], [10.572, 6.263, 5.549], [7.208, 1.38, 0.504], [4.834, 12.506, 1.67], [10.431, 12.768, 1.823], [4.047, 1.17, 12.738], [5.815, 9.978, 8.869], [4.343, 1.024, 9.13], [9.424, 4.924, 8.866], [7.012, 13.237, 11.07], [10.654, 1.926, 13.575], [7.054, 3.181, 10.939], [7.466, 11.135, 13.894], [9.854, 6.177, 11.947], [10.867, 0.202, 5.765], [7.36, 0.151, 4.137], [4.204, 10.176, 12.265], [11.019, 0.11, 9.988], [4.013, 10.704, 4.55], [7.343, 7.841, 0.148]]}}, "structure_as_vasp_had_left_it": {"cubic_cell_side_angstrom": 13.992, "positions_angstrom": {"Ge": [[6.188, 6.809, 10.898], [11.855, 5.457, 8.271], [8.197, 13.31, 13.174], [8.549, 0.141, 6.203], [5.499, 8.344, 7.029], [8.537, 6.576, 4.252], [4.905, 0.774, 0.983], [9.611, 10.931, 7.353], [9.103, 10.742, 1.635], [13.357, 13.832, 10.798], [11.408, 7.923, 8.68], [3.154, 6.857, 4.267], [0.297, 7.46, 1.45], [13.455, 11.032, 8.381], [3.373, 4.453, 1.272], [3.187, 2.119, 2.189], [8.327, 10.116, 10.607], [5.527, 5.426, 2.068], [11.759, 6.157, 3.448], [8.917, 3.578, 6.936], [11.228, 11.912, 9.033], [10.71, 13.451, 13.417], [1.735, 5.772, 2.538], [8.158, 7.907, 11.862], [8.131, 1.999, 2.763], [3.146, 12.602, 3.43], [10.811, 6.785, 0.08], [7.24, 5.399, 0.327], [0.894, 13.79, 8.831], [5.873, 4.796, 12.282], [5.728, 1.229, 11.039], [4.573, 8.628, 10.493], [6.98, 8.44, 4.858], [3.067, 9.066, 7.115]], "Sb": [[12.553, 8.707, 3.042], [13.816, 4.437, 3.897], [13.402, 0.449, 2.913], [3.05, 12.876, 10.054], [11.186, 9.39, 0.591], [3.542, 5.157, 8.738], [0.411, 5.972, 6.276], [2.34, 7.756, 9.282], [6.996, 4.859, 5.614], [0.613, 2.17, 11.448], [11.052, 2.845, 5.501], [3.028, 4.766, 5.937], [0.812, 12.331, 6.4], [3.689, 8.134, 13.823], [10.757, 2.501, 2.189], [3.261, 4.164, 12.545], [12.023, 2.607, 8.498], [0.909, 1.498, 0.745], [12.417, 8.374, 11.145], [3.535, 11.732, 7.293], [0.656, 10.193, 10.67], [1.703, 12.777, 13.977], [7.788, 10.883, 4.051], [6.184, 6.071, 8.359], [5.942, 3.271, 3.582], [3.326, 1.071, 4.687], [12.188, 3.712, 11.384], [0.916, 2.447, 8.502], [0.568, 1.23, 5.432], [9.663, 5.244, 1.919], [0.684, 11.876, 2.575], [1.365, 8.569, 5.145], [13.288, 11.933, 12.674], [5.138, 7.952, 2.946]], "Se": [[7.858, 1.652, 7.861], [10.199, 10.571, 5.079], [9.056, 8.779, 8.409], [10.741, 10.694, 11.108], [13.463, 5.756, 10.178], [1.448, 9.323, 0.465], [7.579, 12.179, 7.249], [2.268, 6.594, 12.266], [13.064, 5.91, 13.991], [12.632, 9.183, 7.066], [10.576, 6.248, 5.555], [7.216, 1.382, 0.496], [4.836, 12.51, 1.671], [10.447, 12.778, 1.811], [4.048, 1.173, 12.748], [5.811, 9.99, 8.877], [4.336, 1.024, 9.137], [9.423, 4.919, 8.873], [7.002, 13.238, 11.074], [10.665, 1.936, 13.568], [7.063, 3.177, 10.942], [7.47, 11.144, 13.897], [9.859, 6.176, 11.95], [10.871, 0.188, 5.772], [7.359, 0.159, 4.136], [4.211, 10.182, 12.278], [11.03, 0.122, 9.992], [4.032, 10.727, 4.573], [7.351, 7.849, 0.144]]}}, "notes_on_the_results": {"why_null": "Values of youngs_modulus_gpa, bulk_modulus_gpa and shear_modulus_gpa that aren't known to be sound are left out."}, "run_times": ["melt and quench on a learned NEP in LAMMPS, and an anneal on PET-MAD-S 1.6, 6 runs (97 to 103 atoms): 729 to 1,339 s each on 4 vCPUs (AMD EPYC, Intel Xeon).", "r²SCAN+rVV10 relaxation in our DFT code, 6 runs (97 to 103 atoms): 86 to 155 s each on 8 vCPUs (AMD EPYC).", "r²SCAN optical spectrum and HSE06 levels in our DFT code, 6 runs (97 to 103 atoms): 116 to 159 s each on 16 vCPUs (AMD EPYC)."]}